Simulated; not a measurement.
{"formula": "Mg2NiPdGa4", "space_group": "Amm2", "property": "relaxed structure and formation energy", "method": {"name": "r²SCAN", "program": "dft", "known_error": "On alloys and other crystals with few anions or none in our tests, it missed measured formation enthalpies by 0.05 eV per atom and volumes by 1.5% on average. Its competing phases and elements may have used any of our builds. Put on one zero, their energies agreed within 0.13 meV per atom in nine of ten, but about one magnetic run in fifty ended in another state."}, "notes": ["DFT took every step of the relaxation. No distortion of lower symmetry was looked for, except any that an order of spins or orbitals brings, so the crystal may be unstable against one.", "The hull is built from a list of measured and predicted phases of these elements, in the same method. Most of those were relaxed by a learned potential and then loosely by DFT, which in a few left the potential's cell as it was.", "In our tests the cohesive energies of 22 transition metals missed by 0.4 eV per atom on average, and a compound carries its elements' errors in proportion.", "The states at the Fermi level are averaged over about 0.1 eV.", "A label such as Mg1 counts that element's sites, in the structure's order.", "Our list of phases has no other structure of this formula, so none was compared."], "caution": "Some of these results are doubtful; see the notes after them.", "structure": {"cell": {"a": 7.139, "b": 3.948, "c": 9.14}, "sites": [["Mg", "2a", 0, 0, 0], ["Mg", "2b", 0.5, 0, 0.1375], ["Ni", "2a", 0, 0, 0.2838], ["Pd", "2b", 0.5, 0, 0.8503], ["Ga", "4c", 0.1857, 0, 0.7097], ["Ga", "4c", 0.2897, 0, 0.425]], "relaxed_in": "r²SCAN", "before_relaxation": {"source": "a calculated one from the Open Quantum Materials Database", "space_group": "Amm2", "cell": {"a": 7.278, "b": 3.946, "c": 9.221}, "sites": [["Mg", "2a", 0, 0, 0], ["Mg", "2b", 0.5, 0, 0.1336], ["Ni", "2a", 0, 0, 0.2841], ["Pd", "2b", 0.5, 0, 0.8463], ["Ga", "4c", 0.187, 0, 0.7073], ["Ga", "4c", 0.2896, 0, 0.4246]]}}, "values": {"formation_energy_eV_per_atom": -0.405, "energy_above_hull_meV_per_atom": 9, "cohesive_energy_eV_per_atom": 3.35, "band_gap_eV": 0.0, "states_at_fermi_level_per_eV_per_atom": 0.31, "unenhanced_sommerfeld_coefficient_mJ_per_K2_per_mol_of_atoms": 0.72, "density_g_per_cm3": 6.35, "volume_Å3_per_atom": 16.1, "magnetic_order": "none", "dimensions_of_bonding": 3, "is_polar": true, "nearest_neighbours_Å": {"Ni–Ga": 2.44, "Pd–Ga": 2.57, "Mg–Ni": 2.59, "Mg–Pd": 2.63}, "neighbours": {"Mg1": "3 Ni (1 at 2.59 and 2 at 2.79 Å) and 10 Ga (4 at 2.94, 2 at 2.97 and 4 at 3.05 Å)", "Mg2": "3 Pd (1 at 2.63 and 2 at 2.77 Å) and 10 Ga (2 at 3.03, 4 at 3.06 and 4 at 3.15 Å)", "Ni": "6 Ga (2 at 2.44 and 4 at 2.47 Å) and 3 Mg (1 at 2.59 and 2 at 2.79 Å)", "Pd": "6 Ga (4 at 2.57 and 2 at 2.59 Å) and 3 Mg (1 at 2.63 and 2 at 2.77 Å)", "Ga1": "2 Ni at 2.47 Å, 1 Pd at 2.59 Å, 4 Ga (1 at 2.65, 1 at 2.71 and 2 at 2.88 Å) and 5 Mg (1 at 2.97, 2 at 3.05 and 2 at 3.06 Å)", "Ga2": "1 Ni at 2.44 Å, 2 Pd at 2.57 Å, 4 Ga (1 at 2.71, 2 at 2.88 and 1 at 3.00 Å) and 5 Mg (2 at 2.94, 1 at 3.03 and 2 at 3.15 Å)"}, "shortest_distances_of_other_pairs_Å": {"Mg–Mg": 3.78, "Ni–Ni": 3.95, "Pd–Pd": 3.95}, "lowest_mixture_of_other_formulas": [{"formula": "Mg2PdGa3", "space_group": "P6_3/mmc", "share_of_atoms": 0.562, "formation_energy_eV_per_atom": -0.386, "structure_is_from": "Alexandria"}, {"formula": "Ni2Ga3", "space_group": "P-3m1", "share_of_atoms": 0.312, "formation_energy_eV_per_atom": -0.426, "structure_is_from": "the Materials Project"}, {"formula": "Mg2PdGa", "space_group": "P6_3/mmc", "share_of_atoms": 0.125, "formation_energy_eV_per_atom": -0.504, "structure_is_from": "OQMD"}], "energy_above_that_mixture_meV_per_atom": 9}, "notes_on_the_results": {"notes": ["Started from a learned potential's guess instead, DFT relaxes the crystal into another form, which isn't clearly lower.", "The formation energy is relative to hcp Mg, ferromagnetic fcc Ni, fcc Pd (ferromagnetic in r²SCAN, unlike the real metal; the moments lower that metal by about 10 meV per Pd atom) and α-Ga.", "No lower state came from starting with parallel or opposed spins."]}, "run_times": {"relaxation_and_ground_state": ["The learned potential PET-OMat, first guess at the structure, which DFT may not use (8 atoms): 14 s on 4 vCPUs (AMD EPYC).", "r²SCAN single point, 13 runs (8 atoms): from 11 s (324 k-points, light settings) to 30 s (800 k-points) on 4 vCPUs (AMD EPYC), summing to 4.4 min.", "r²SCAN single point, 8 runs (16 atoms, spin-polarised, light settings): from 18 s (120 k-points) to 27 s (162 k-points) on 16 vCPUs (AMD EPYC), summing to 2.9 min.", "r²SCAN relaxation, 3 runs (8 atoms, 6 steps): from 14 s (288 k-points) to 24 s (800 k-points) on 16 vCPUs (AMD EPYC), summing to 56 s.", "r²SCAN relaxation (8 atoms, 120 k-points, 5 steps): 14 s on 4 vCPUs (AMD EPYC).", "r²SCAN single point with band energies (8 atoms, 400 k-points, bands at 295 k-points): 17 s on 16 vCPUs (AMD EPYC).", "Together these used 85 vCPU-minutes."]}}